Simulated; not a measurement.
{"formula": "Sn3(PO4)F3", "space_group": "R3", "property": "electric field gradients and quadrupole couplings", "method": {"name": "r²SCAN", "program": "dft", "known_error": "In our tests on 74 crystals, 83 quadrupole couplings of various elements lay typically 10% from the measured ones, and within 25% four times in five, though small ones can be far off."}, "notes": ["The gradients are for atoms at rest. Vzz is the tensor's principal value of largest size. A coupling is the size of eQVzz/h, for the isotope's tabulated quadrupole moment Q (Stone, IAEA, INDC(NDS)-0833, 2021). A site's number counts its element's sites in the structure's order.", "Spin–orbit coupling is left out, which can move the gradients at and beside Sn. In our tests it moved some heavy elements' by next to nothing, and Bi's in Bi₂Se₃ by over half.", "The remaining notes are on the crystal's structure and ground state.", "The gap in r²SCAN is typically 20 to 30% too narrow, by our tests."], "structure": {"cell": {"a": 11.956, "c": 4.64}, "sites": [["Sn", "9b", 0.0962, 0.5487, 0], ["P", "3a", 0, 0, 0.8362], ["O", "3a", 0, 0, 0.5008], ["O", "9b", 0.0554, 0.1405, 0.9357], ["F", "9b", 0.1316, 0.3967, 0.0546]], "relaxed_in": "r²SCAN", "starting_structure": "a calculated one from the Open Quantum Materials Database"}, "values": {"sites": {"Sn": {"Vzz_1e21_V_per_m2": -25.2, "asymmetry": 0.33}, "P": {"Vzz_1e21_V_per_m2": 0.162, "asymmetry": 0.0}, "O1": {"Vzz_1e21_V_per_m2": 7.41, "asymmetry": 0.0, "Vzz_axis": "along c (towards a neighbouring P)", "isotope": "17O", "quadrupole_coupling_size_MHz": 4.59, "highest_NQR_line_MHz": 1.38}, "O2": {"Vzz_1e21_V_per_m2": 9.48, "asymmetry": 0.42, "Vzz_axis": "at 13° to its shortest bond (to P)", "isotope": "17O", "quadrupole_coupling_size_MHz": 5.87, "highest_NQR_line_MHz": 1.7}, "F": {"Vzz_1e21_V_per_m2": 10.6, "asymmetry": 0.22}}}, "ground_state": {"method": "r²SCAN", "program": "dft", "energy_above_hull_meV_per_atom": 0, "magnetic_order": "none"}, "notes_on_the_results": {"notes": ["By Löwdin's projections, O1's p orbital along the axis of Vzz holds 1.56 electrons, and the two across it 1.75 each on average; O2's p orbital along the axis of Vzz holds 1.53 electrons, and the two across it 1.78 each on average. These counts move charge from anions to cations, so they compare only between sites with like neighbours, and to about 0.03 electron. In our tests such counts followed large changes of a gradient, but not always those of about 10%.", "The remaining notes are on the crystal's structure and ground state.", "The crystal's relaxation began in space group P1 with 11 atoms in the primitive cell, and ended within 0.03 Å of the higher symmetry of space group R3."]}, "run_times": {"this_property": ["r²SCAN single point with electric field gradients (11 atoms, 200 k-points): 7 s on 16 vCPUs (AMD EPYC).", "r²SCAN single point (11 atoms, 200 k-points): 23 s on 16 vCPUs (Intel Xeon).", "Together these used 8.0 vCPU-minutes."]}}